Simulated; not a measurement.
{"formula": "C14H15NO3", "space_group": "P2_1", "property": "electric field gradients and quadrupole couplings", "method": {"name": "r²SCAN+rVV10", "program": "dft", "known_error": "In our tests on 74 crystals, 83 quadrupole couplings of various elements lay typically 10% from the measured ones, and within 25% four times in five, though small ones can be far off."}, "notes": ["The gradients are for atoms at rest. Vzz is the tensor's principal value of largest size. A coupling is the size of eQVzz/h, for the isotope's tabulated quadrupole moment Q (Stone, IAEA, INDC(NDS)-0833, 2021). A site's number counts its element's sites in the structure's order.", "Our tests had no ²H, and no ¹⁴N in a molecule. Where water or a CH₃, NH₃ or NH₄ group turns, a measured coupling is an average, and can be far smaller.", "The remaining notes are on the crystal's structure and ground state.", "In a crystal of molecules, the gap in r²SCAN+rVV10 was typically 35 to 45% narrower than by G₀W₀ in our tests."], "caution": "Some of these results are doubtful; see the notes after them.", "values": {"sites": {"C1": {"Vzz_1e21_V_per_m2": 0.93, "asymmetry": 0.77}, "C2": {"Vzz_1e21_V_per_m2": 3.04, "asymmetry": 0.13}, "C3": {"Vzz_1e21_V_per_m2": 5.27, "asymmetry": 0.04}, "C4": {"Vzz_1e21_V_per_m2": 3.11, "asymmetry": 0.8}, "C5": {"Vzz_1e21_V_per_m2": 2.79, "asymmetry": 0.23}, "C6": {"Vzz_1e21_V_per_m2": 2.8, "asymmetry": 0.09}, "C7": {"Vzz_1e21_V_per_m2": -3.4, "asymmetry": 0.41}, "C8": {"Vzz_1e21_V_per_m2": 4.0, "asymmetry": 0.35}, "C9": {"Vzz_1e21_V_per_m2": 3.27, "asymmetry": 0.03}, "C10": {"Vzz_1e21_V_per_m2": 2.73, "asymmetry": 0.48}, "C11": {"Vzz_1e21_V_per_m2": 2.84, "asymmetry": 0.08}, "C12": {"Vzz_1e21_V_per_m2": 2.67, "asymmetry": 0.4}, "C13": {"Vzz_1e21_V_per_m2": -0.78, "asymmetry": 0.9}, "C14": {"Vzz_1e21_V_per_m2": 3.51, "asymmetry": 0.61}, "H1": {"Vzz_1e21_V_per_m2": 2.85, "asymmetry": 0.03, "isotope": "2H", "quadrupole_coupling_size_MHz": 0.197, "highest_NQR_line_MHz": 0.149}, "H2": {"Vzz_1e21_V_per_m2": 2.8, "asymmetry": 0.03, "isotope": "2H", "quadrupole_coupling_size_MHz": 0.194, "highest_NQR_line_MHz": 0.147}, "H3": {"Vzz_1e21_V_per_m2": 2.81, "asymmetry": 0.02, "isotope": "2H", "quadrupole_coupling_size_MHz": 0.194, "highest_NQR_line_MHz": 0.146}, "H4": {"Vzz_1e21_V_per_m2": 2.71, "asymmetry": 0.1, "isotope": "2H", "quadrupole_coupling_size_MHz": 0.187, "highest_NQR_line_MHz": 0.145}, "H5": {"Vzz_1e21_V_per_m2": 2.88, "asymmetry": 0.07, "isotope": "2H", "quadrupole_coupling_size_MHz": 0.199, "highest_NQR_line_MHz": 0.152}, "H6": {"Vzz_1e21_V_per_m2": 2.88, "asymmetry": 0.05, "isotope": "2H", "quadrupole_coupling_size_MHz": 0.199, "highest_NQR_line_MHz": 0.152}, "H7": {"Vzz_1e21_V_per_m2": 2.6, "asymmetry": 0.06, "isotope": "2H", "quadrupole_coupling_size_MHz": 0.179, "highest_NQR_line_MHz": 0.137}, "H8": {"Vzz_1e21_V_per_m2": 2.66, "asymmetry": 0.1, "isotope": "2H", "quadrupole_coupling_size_MHz": 0.184, "highest_NQR_line_MHz": 0.142}, "H9": {"Vzz_1e21_V_per_m2": 2.94, "asymmetry": 0.05, "isotope": "2H", "quadrupole_coupling_size_MHz": 0.203, "highest_NQR_line_MHz": 0.155}, "H10": {"Vzz_1e21_V_per_m2": 2.66, "asymmetry": 0.11, "isotope": "2H", "quadrupole_coupling_size_MHz": 0.184, "highest_NQR_line_MHz": 0.143}, "H11": {"Vzz_1e21_V_per_m2": 2.77, "asymmetry": 0.05, "isotope": "2H", "quadrupole_coupling_size_MHz": 0.191, "highest_NQR_line_MHz": 0.146}, "H12": {"Vzz_1e21_V_per_m2": 2.7, "asymmetry": 0.06, "isotope": "2H", "quadrupole_coupling_size_MHz": 0.187, "highest_NQR_line_MHz": 0.143}, "H13": {"Vzz_1e21_V_per_m2": 2.81, "asymmetry": 0.07, "isotope": "2H", "quadrupole_coupling_size_MHz": 0.194, "highest_NQR_line_MHz": 0.149}, "H14": {"Vzz_1e21_V_per_m2": 2.96, "asymmetry": 0.08, "isotope": "2H", "quadrupole_coupling_size_MHz": 0.204, "highest_NQR_line_MHz": 0.158}, "H15": {"Vzz_1e21_V_per_m2": 2.63, "asymmetry": 0.05, "isotope": "2H", "quadrupole_coupling_size_MHz": 0.182, "highest_NQR_line_MHz": 0.138}, "O1": {"Vzz_1e21_V_per_m2": 15.8, "asymmetry": 0.48, "isotope": "17O", "quadrupole_coupling_size_MHz": 9.77, "highest_NQR_line_MHz": 2.81}, "O2": {"Vzz_1e21_V_per_m2": -19.4, "asymmetry": 0.87, "isotope": "17O", "quadrupole_coupling_size_MHz": 12.0, "highest_NQR_line_MHz": 3.25}, "O3": {"Vzz_1e21_V_per_m2": -14.5, "asymmetry": 0.16, "isotope": "17O", "quadrupole_coupling_size_MHz": 8.95, "highest_NQR_line_MHz": 2.67}, "N": {"Vzz_1e21_V_per_m2": -9.57, "asymmetry": 0.13, "Vzz_axis": "at 74° to its shortest bond (to C)", "isotope": "14N", "quadrupole_coupling_size_MHz": 4.73, "highest_NQR_line_MHz": 3.7}}}, "structure": {"cell": {"a": 7.696, "b": 5.723, "c": 13.669, "beta": 97.54}, "sites": [["C", "2a", 0.019, 0, 0.2695], ["C", "2a", 0.1761, 0.1294, 0.9615], ["C", "2a", 0.1847, 0.0674, 0.5783], ["C", "2a", 0.1937, 0.9035, 0.3156], ["C", "2a", 0.2124, 0.9777, 0.8873], ["C", "2a", 0.2277, 0.0733, 0.06], ["C", "2a", 0.2488, 0.9912, 0.4192], ["C", "2a", 0.256, 0.5883, 0.2225], ["C", "2a", 0.2998, 0.7685, 0.9123], ["C", "2a", 0.3159, 0.8656, 0.0857], ["C", "2a", 0.3512, 0.7132, 0.011], ["C", "2a", 0.3693, 0.7954, 0.192], ["C", "2a", 0.4122, 0.0816, 0.4281], ["C", "2a", 0.4784, 0.0507, 0.3337], ["H", "2a", 0.0118, 0.4385, 0.8062], ["H", "2a", 0.0241, 0.1907, 0.2683], ["H", "2a", 0.0852, 0.449, 0.6884], ["H", "2a", 0.0699, 1.052, 0.6164], ["H", "2a", 0.1084, 0.2934, 0.944], ["H", "2a", 0.1736, 1.0216, 0.8103], ["H", "2a", 0.1434, 0.5594, 0.166], ["H", "2a", 0.2208, 0.2506, 0.5718], ["H", "2a", 0.1994, 0.1922, 0.1173], ["H", "2a", 0.2932, 0.9654, 0.6162], ["H", "2a", 0.3294, 0.651, 0.8544], ["H", "2a", 0.3305, 0.4266, 0.2347], ["H", "2a", 0.4207, 0.551, 0.0298], ["H", "2a", 0.4893, 0.1555, 0.4923], ["H", "2a", 0.5086, 0.7497, 0.2024], ["O", "2a", 0.1333, 0.9713, 0.4814], ["O", "2a", 0.1986, 0.6533, 0.314], ["O", "2a", 0.3728, 0.5831, 0.6859], ["N", "2a", 0.3402, 0.973, 0.2645]], "relaxed_in": "r²SCAN+rVV10", "starting_structure": "a measured one from the Crystallography Open Database"}, "ground_state": {"method": "r²SCAN+rVV10", "program": "dft", "energy_above_hull_meV_per_atom": 213, "magnetic_order": "none"}, "notes_on_the_results": {"notes": ["Among the atoms of N, Vzz lies along 2 different directions.", "By Löwdin's projections, N's p orbital along the axis of Vzz holds 1.63 electrons, and the two across it 1.16 each on average. These counts move charge from anions to cations, so they compare only between sites with like neighbours, and to about 0.03 electron. In our tests such counts followed large changes of a gradient, but not always those of about 10%.", "Where the asymmetry is near 1, Vzz's sign and axis say little.", "The remaining notes are on the crystal's structure and ground state.", "Its volume ends 5% smaller than in the measured structure from which it began. The calculation leaves out thermal and zero-point expansion."]}, "run_times": {"this_property": ["r²SCAN+rVV10 single point with electric field gradients (66 atoms, 80 k-points): 22 s on 16 vCPUs (AMD EPYC).", "r²SCAN+rVV10 single point (66 atoms, 80 k-points): 66 s on 16 vCPUs (Intel Xeon).", "Together these used 23 vCPU-minutes."]}}